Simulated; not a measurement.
{"material": "amorphous SiO₂/largely crystalline HfO₂ with an oxide layer of 50% Mo and 50% Yb", "family": "dipole layers between amorphous silica and largely crystalline hafnia", "design": {"dopant": "Yb", "codopant": "Mo", "share": 50}, "added_cations_1e14_per_cm2": {"Mo": 3.63, "Yb": 3.63}, "method": "Learned potentials made this structure. NEP89 quenched the two films, and PET-MAD relaxed them, and then, with every mass set to 25 u, melted the middle of the stack at 5000 K, held it at 3200 K for 4.5 ps, cooled it to 1400 K in 9 ps and then to 100 K, and relaxed it. r²SCAN in VASP at 420 eV (PAW, Γ point, dipole correction) then relaxed it for up to 12 steps, towards 0.12 eV/Å. Atoms tagged 0 stayed where the potentials put them, and those tagged 2 moved as one body. A threshold shift is the vacuum step of a blank, which is the same stack with a layer of HfO₂, less this stack's. The learned potential is poor for open 4f shells, so it melted Lu in place of Yb, and only the DFT relaxation tells the two apart. There Yb is trivalent, with its 4f electrons held in the core, so their levels are left out of the gap. Our DFT code has no PAW file of Eu, Gd or Yb with 4f in the core, so VASP calculated these cells. The undoped ones are our DFT code's.", "check_against_measurements": "This method missed its check: for six elements, differences between mean shifts were 0.32 V off, where 0.25 was allowed and predicting no change gives 0.44. That supports a large change's direction, and not its size. The other quantities are unchecked. No measured shift was compared for Mo. No measured shift was compared for Yb.", "limits": "There is no silicon channel, gate metal or fixed charge, and the layer was put at the interface by hand. The potentials have no explicit long-range electrostatics. PET-MAD's energies favour large dipoles more than r²SCAN's do, so it probably exaggerates differences between layers. The slab's free faces can set its gap. The melt's height is fixed by an assumed volume for each oxide, which the added thickness mostly repeats.", "note": "This is one small glass. Its step scatters from glass to glass by 0.6 to 1.2 V, depending on the layer, so only the mean of many is a prediction. A state's shares are of its weight inside VASP's PAW spheres, and another division would give other shares.", "zero_of_the_shifts": "The blank only adds HfO₂ to HfO₂, which should shift nothing, yet its vacuum step lies 0.26 ± 0.05 V from that of the stack with no layer, for an unknown cause. So the zero of these shifts is unsure by about that much, and those from the blank were mostly more negative than the measured ones. This layer's mean shift is negative from the blank and positive from the stack with no layer, so the calculation doesn't show which way it moves a threshold.", "threshold_shift_of_all_cells_V": {"mean": -0.118, "standard_error": 0.078, "cells": 128, "mean_from_the_stack_with_no_layer": 0.147}, "r2SCAN": {"vacuum_step_hafnia_less_silica_eV": -2.033, "slab_gap_eV": 1.886, "highest_filled_state_shares": {"Si": 0.0, "O": 0.91, "Hf": 0.03, "Mo": 0.0, "Yb": 0.05}, "lowest_empty_state_shares": {"Si": 0.0, "O": 0.22, "Hf": 0.07, "Mo": 0.7, "Yb": 0.01}, "threshold_shift_V": 0.489, "largest_force_left_eV_per_angstrom": 0.116, "dopants": {"Mo": {"effective_coordination_number": 4.63, "oxygen_bond_angstrom": 1.838, "share_of_its_oxygens_on_Si": 0.05, "share_of_its_oxygens_on_Hf": 0.58}, "Yb": {"effective_coordination_number": 5.6, "oxygen_bond_angstrom": 2.202, "share_of_its_oxygens_on_Si": 0.17, "share_of_its_oxygens_on_Hf": 0.67}}, "Si_O_Si_bridges": 46, "oxygens_on_one_Si": 4, "O_O_bonds": 0}, "structure_from_the_learned_potentials": {"cell_angstrom": [10.5, 10.5, 30.0], "elements": "Si O Si Si Si O O O O Si O O Si O O O O O Si O O Si O O Si Si O Si O Si O O O O Si O O Si O Si O O O Si Si O Si Si Si O Si O O O Si O O O O O O O O Si O O O O O Si O O Hf O Hf O O O O O O Hf O O O Hf Hf O Hf O O Hf Hf Hf O O Hf O Hf O O Hf Hf Hf O Hf O O O Hf O O Hf Hf Hf O O O O O O Hf O O Hf O O O O O O O O O O Hf O O Hf Hf O O O O Mo O O O O O O O Mo Yb O O O Yb O O O O Mo Yb Mo O O O Yb O", "tags": "00001001110001000001110011011001110110111000011011000011100110111100100022121212221221212222211121112112212222112212212112211122222111111211111111111111111111111111111111", "positions_angstrom": [[8.664, 9.329, 6.282], [10.185, 8.838, 6.221], [7.684, 6.596, 6.135], [7.259, 2.282, 8.561], [7.795, 8.628, 11.699], [2.057, 10.131, 6.203], [5.978, 1.662, 7.768], [2.681, 5.382, 11.106], [4.421, 6.876, 12.366], [2.724, 2.353, 9.187], [9.453, 3.037, 5.289], [3.985, 9.291, 7.679], [4.941, 5.082, 6.309], [10.252, 10.413, 9.67], [10.035, 4.465, 7.538], [1.264, 8.725, 8.267], [8.048, 9.364, 7.802], [1.68, 3.224, 8.335], [7.469, 8.053, 8.602], [3.956, 1.102, 11.797], [3.668, 7.375, 9.76], [3.736, 10.143, 11.217], [6.226, 5.941, 5.792], [8.746, 0.332, 5.672], [5.23, 4.319, 9.222], [4.003, 6.281, 10.942], [8.416, 2.32, 7.446], [9.122, 0.668, 10.597], [4.097, 3.174, 9.411], [5.539, 1.998, 6.222], [4.389, 0.881, 5.951], [0.574, 6.254, 12.478], [0.374, 8.108, 10.722], [7.951, 1.424, 9.758], [3.386, 0.126, 6.993], [1.909, 2.067, 10.558], [0.41, 5.078, 9.93], [2.026, 5.938, 6.156], [8.35, 10.148, 11.59], [4.98, 8.146, 13.208], [6.722, 3.685, 9.143], [6.88, 1.986, 5.299], [7.811, 8.13, 5.534], [4.512, 8.522, 8.98], [0.859, 4.606, 8.452], [9.975, 1.686, 11.527], [0.958, 2.249, 11.858], [1.22, 8.806, 6.646], [1.118, 5.173, 11.388], [5.21, 5.327, 10.469], [9.922, 4.499, 5.909], [8.8, 5.603, 5.513], [1.813, 5.718, 7.757], [5.887, 7.891, 8.461], [0.0, 7.781, 12.277], [0.812, 3.818, 12.172], [6.41, 8.543, 12.511], [4.932, 5.23, 7.912], [3.539, 5.602, 5.69], [2.275, 9.837, 10.533], [1.427, 1.901, 16.926], [0.9, 5.006, 5.392], [4.833, 9.632, 10.144], [0.938, 9.288, 9.768], [7.781, 8.068, 10.168], [8.893, 7.721, 12.462], [4.967, 3.49, 5.998], [1.839, 7.519, 5.903], [0.625, 8.779, 13.348], [8.409, 1.913, 5.875], [7.998, 6.759, 7.75], [3.024, 1.074, 8.236], [6.232, 5.232, 23.186], [7.344, 3.482, 22.895], [4.46, 0.002, 20.571], [10.065, 10.48, 22.698], [0.514, 6.942, 18.846], [7.674, 1.733, 24.709], [8.039, 5.437, 17.417], [4.865, 1.73, 24.661], [10.064, 3.475, 22.693], [3.568, 10.479, 24.284], [2.207, 8.567, 17.044], [2.096, 10.479, 22.892], [7.345, 10.484, 22.896], [1.058, 8.606, 15.309], [0.98, 1.729, 23.174], [5.925, 5.276, 20.987], [0.982, 8.729, 23.177], [2.423, 8.73, 24.707], [2.423, 1.732, 24.7], [8.82, 3.48, 24.282], [0.982, 5.228, 23.175], [10.056, 3.524, 20.594], [6.009, 1.646, 20.969], [3.298, 6.957, 18.811], [6.233, 8.734, 23.184], [2.376, 7.126, 14.855], [9.974, 6.927, 20.595], [8.424, 7.272, 19.25], [4.816, 10.482, 22.701], [4.5, 6.933, 20.553], [2.115, 5.16, 18.988], [8.819, 10.482, 24.284], [7.676, 5.231, 24.711], [2.059, 8.796, 19.054], [10.117, 1.73, 24.654], [4.866, 5.231, 24.66], [2.094, 6.979, 22.893], [6.229, 1.733, 23.184], [7.454, 8.75, 17.404], [10.429, 6.748, 15.502], [3.568, 6.979, 24.285], [3.566, 3.479, 24.284], [9.968, 0.016, 20.55], [10.063, 6.978, 22.694], [4.866, 8.729, 24.657], [3.419, 8.688, 20.734], [2.423, 5.229, 24.706], [3.01, 4.596, 14.106], [6.288, 3.458, 19.075], [8.822, 6.98, 24.285], [7.676, 8.736, 24.711], [3.5, 1.774, 20.751], [4.618, 3.508, 20.498], [8.74, 5.057, 20.343], [4.815, 6.98, 22.701], [10.118, 5.228, 24.65], [4.815, 3.48, 22.702], [2.095, 3.481, 22.889], [10.118, 8.725, 24.653], [8.433, 10.246, 19.173], [0.618, 8.682, 20.952], [0.684, 10.383, 19.024], [8.486, 8.801, 21.038], [1.352, 5.382, 15.124], [0.712, 3.625, 19.022], [7.344, 6.983, 22.901], [7.112, 1.578, 19.211], [7.165, 5.37, 19.113], [5.803, 4.276, 13.678], [6.002, 10.263, 19.163], [2.106, 5.344, 16.922], [3.406, 5.227, 20.697], [4.576, 4.063, 14.814], [8.787, 1.976, 20.182], [7.5, 1.158, 17.2], [0.535, 3.453, 14.971], [7.427, 10.009, 14.949], [1.815, 0.079, 15.109], [0.68, 1.698, 21.026], [4.935, 8.056, 14.793], [8.182, 10.154, 16.429], [9.28, 7.088, 17.229], [9.646, 1.067, 15.537], [9.817, 9.16, 16.399], [6.001, 7.177, 19.102], [3.464, 0.806, 13.805], [4.331, 2.265, 15.065], [3.262, 10.436, 18.927], [0.729, 5.325, 21.023], [4.856, 5.148, 16.214], [0.755, 1.695, 15.346], [3.808, 7.122, 16.422], [7.271, 8.776, 19.645], [1.534, 1.635, 13.262], [5.988, 8.714, 21.056], [3.371, 3.547, 18.861], [2.041, 1.751, 19.084], [3.899, 9.344, 12.712]]}, "structure_after_r2SCAN": {"cell_angstrom": [10.5, 10.5, 30.0], "elements": "Si O Si Si Si O O O O Si O O Si O O O O O Si O O Si O O Si Si O Si O Si O O O O Si O O Si O Si O O O Si Si O Si Si Si O Si O O O Si O O O O O O O O Si O O O O O Si O O Hf O Hf O O O O O O Hf O O O Hf Hf O Hf O O Hf Hf Hf O O Hf O Hf O O Hf Hf Hf O Hf O O O Hf O O Hf Hf Hf O O O O O O Hf O O Hf O O O O O O O O O O Hf O O Hf Hf O O O O Mo O O O O O O O Mo Yb O O O Yb O O O O Mo Yb Mo O O O Yb O", "tags": "00001001110001000001110011011001110110111000011011000011100110111100100022121212221221212222211121112112212222112212212112211122222111111211111111111111111111111111111111", "positions_angstrom": [[8.664, 9.329, 6.282], [10.185, 8.838, 6.221], [7.684, 6.596, 6.135], [7.259, 2.282, 8.561], [7.821, 8.612, 11.669], [2.057, 10.131, 6.203], [5.978, 1.662, 7.768], [2.682, 5.368, 11.041], [4.407, 6.859, 12.344], [2.74, 2.359, 9.169], [9.453, 3.037, 5.289], [3.985, 9.291, 7.679], [4.941, 5.082, 6.309], [10.254, 10.415, 9.67], [10.035, 4.465, 7.538], [1.264, 8.725, 8.267], [8.048, 9.364, 7.802], [1.68, 3.224, 8.335], [7.469, 8.053, 8.602], [3.972, 1.1, 11.773], [3.666, 7.378, 9.756], [3.721, 10.146, 11.189], [6.226, 5.941, 5.792], [8.746, 0.332, 5.672], [5.241, 4.32, 9.214], [4.005, 6.268, 10.915], [8.416, 2.32, 7.446], [9.131, 0.673, 10.599], [4.11, 3.173, 9.402], [5.539, 1.998, 6.222], [4.389, 0.881, 5.951], [0.608, 6.238, 12.446], [0.35, 8.051, 10.642], [7.968, 1.443, 9.768], [3.386, 0.126, 6.993], [1.922, 2.05, 10.532], [0.376, 5.064, 9.92], [2.026, 5.938, 6.156], [8.365, 10.134, 11.576], [5.0, 8.137, 13.137], [6.732, 3.689, 9.135], [6.88, 1.986, 5.299], [7.811, 8.13, 5.534], [4.512, 8.522, 8.98], [0.859, 4.606, 8.452], [10.0, 1.667, 11.554], [0.985, 2.249, 11.824], [1.22, 8.806, 6.646], [1.127, 5.162, 11.34], [5.223, 5.324, 10.464], [9.922, 4.499, 5.909], [8.8, 5.603, 5.513], [1.813, 5.718, 7.757], [5.887, 7.891, 8.461], [0.006, 7.756, 12.203], [0.847, 3.817, 12.149], [6.408, 8.517, 12.415], [4.932, 5.23, 7.912], [3.539, 5.602, 5.69], [2.256, 9.818, 10.54], [1.785, 1.979, 16.603], [0.9, 5.006, 5.392], [4.826, 9.643, 10.128], [0.926, 9.278, 9.756], [7.821, 8.048, 10.15], [8.907, 7.695, 12.443], [4.967, 3.49, 5.998], [1.839, 7.519, 5.903], [0.672, 8.804, 13.187], [8.409, 1.913, 5.875], [7.998, 6.759, 7.75], [3.024, 1.074, 8.236], [6.355, 5.164, 22.755], [7.467, 3.414, 22.465], [4.584, -0.065, 20.178], [10.188, 10.411, 22.267], [0.585, 6.881, 18.462], [7.797, 1.665, 24.279], [8.131, 5.316, 17.03], [4.988, 1.661, 24.231], [10.187, 3.407, 22.263], [3.691, 10.411, 23.854], [2.342, 8.511, 16.782], [2.219, 10.41, 22.462], [7.468, 10.416, 22.465], [1.181, 8.559, 15.102], [1.103, 1.661, 22.744], [6.045, 5.218, 20.581], [1.105, 8.661, 22.747], [2.546, 8.662, 24.276], [2.546, 1.664, 24.27], [8.943, 3.411, 23.852], [1.105, 5.16, 22.745], [10.151, 3.453, 20.187], [6.136, 1.581, 20.578], [3.368, 6.885, 18.501], [6.356, 8.665, 22.753], [2.496, 7.081, 14.598], [10.064, 6.857, 20.174], [8.484, 7.147, 18.884], [4.939, 10.414, 22.271], [4.618, 6.861, 20.16], [2.202, 5.081, 18.647], [8.942, 10.413, 23.854], [7.799, 5.162, 24.281], [2.157, 8.737, 18.75], [10.24, 1.662, 24.223], [4.989, 5.163, 24.23], [2.217, 6.911, 22.463], [6.352, 1.664, 22.754], [7.519, 8.659, 17.082], [10.567, 6.697, 15.242], [3.691, 6.91, 23.855], [3.689, 3.411, 23.854], [10.055, -0.035, 20.121], [10.186, 6.91, 22.263], [4.989, 8.661, 24.226], [3.551, 8.625, 20.373], [2.546, 5.161, 24.276], [3.162, 4.47, 13.938], [6.384, 3.384, 18.689], [8.945, 6.912, 23.855], [7.799, 8.668, 24.28], [3.642, 1.718, 20.379], [4.737, 3.448, 20.1], [8.843, 4.959, 19.926], [4.938, 6.912, 22.27], [10.241, 5.159, 24.22], [4.938, 3.411, 22.271], [2.218, 3.413, 22.458], [10.241, 8.656, 24.223], [8.539, 10.197, 18.708], [0.749, 8.608, 20.548], [0.793, 10.336, 18.642], [8.64, 8.756, 20.571], [1.47, 5.344, 14.808], [0.813, 3.547, 18.635], [7.467, 6.915, 22.47], [7.211, 1.516, 18.82], [7.254, 5.292, 18.71], [5.967, 4.287, 13.468], [6.112, 10.214, 18.793], [2.221, 5.3, 16.611], [3.53, 5.154, 20.336], [4.769, 4.02, 14.629], [8.905, 1.892, 19.768], [7.462, 1.098, 16.823], [0.521, 3.453, 14.815], [7.668, 9.939, 14.631], [1.865, 0.021, 14.948], [0.789, 1.639, 20.624], [5.036, 8.084, 14.723], [8.31, 10.12, 16.165], [9.291, 7.014, 16.843], [9.774, 1.057, 15.595], [9.917, 9.071, 16.149], [6.081, 7.106, 18.678], [3.581, 0.784, 13.784], [4.628, 2.224, 14.924], [3.36, 10.373, 18.588], [0.836, 5.247, 20.61], [5.031, 5.127, 16.018], [0.846, 1.712, 15.171], [3.889, 7.028, 16.219], [7.362, 8.707, 19.205], [1.619, 1.658, 13.218], [6.114, 8.624, 20.637], [3.472, 3.496, 18.509], [2.164, 1.692, 18.758], [3.914, 9.334, 12.673]]}, "run_times": ["melt and quench of 2 cells with the learned potential PET-MAD, 64 runs (170 atoms): 2,215 to 4,688 s each on 4 vCPUs (AMD EPYC, Intel Xeon).", "r²SCAN relaxation in VASP, 128 runs (170 atoms): 1,305 to 7,396 s each on 16 vCPUs (AMD EPYC, Intel Xeon).", "HSE06 single point in VASP, 4 runs (170 atoms): 1,923 to 3,424 s each on 16 vCPUs (AMD EPYC, Intel Xeon)."]}